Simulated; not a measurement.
{"formula": "NaBa2AcSe4", "space_group": "P2/m", "property": "refractive index and optical absorption", "method": {"name": "r²SCAN+rVV10 by independent particles, moved to HSE06's gap, without excitons, local fields, phonons or spin–orbit coupling", "program": "dft", "known_error": "In our tests on 54 crystals with direct gaps over 1.2 eV, it missed the refractive index measured below the gap by 3% on average, while Abbe numbers were about a quarter too high, and absorption near the edge was often only half the measured."}, "notes": ["The onsets share the error of HSE06's gap. In our tests on 150 semiconductors to which it gave 1 to 4 eV, HSE06 missed the measured gap by 0.3 eV on average, and was up to about 1 eV too narrow in ionic ones.", "The remaining notes are on the crystal's structure and ground state.", "The gap in r²SCAN+rVV10 is typically 20 to 30% too narrow, by our tests."], "caution": "Some of these results are doubtful; see the notes after them.", "structure": {"cell": {"a": 7.781, "b": 4.578, "c": 7.864, "beta": 108.97}, "sites": [["Na", "1a", 0, 0, 0], ["Ba", "1f", 0, 0.5, 0.5], ["Ba", "1g", 0.5, 0, 0.5], ["Ac", "1e", 0.5, 0.5, 0], ["Se", "2m", 0.2566, 0, 0.7669], ["Se", "2n", 0.2527, 0.5, 0.2387]], "relaxed_in": "r²SCAN+rVV10", "starting_structure": "a calculated one from the Alexandria database"}, "values": {"refractive_index_at_long_wavelengths": 2.24, "electronic_permittivity": 5.03, "refractive_index_at_589_nm": 2.39, "refractive_index_at_589_nm_by_polarisation": {"at 41° from a": 2.36, "along b": 2.38, "at 22° from c": 2.42}, "birefringence_at_long_wavelengths": 0.054, "birefringence_at_589_nm": 0.065, "abbe_number": null, "onset_of_direct_absorption_at_1_per_μm_eV": 2.9, "onset_above_band_gap_eV": 0.62, "onset_of_direct_absorption_at_10_per_μm_eV": 3.26, "direct_absorption_at_589_nm_per_μm": 0, "efficiency_of_an_ideal_solar_cell_0.5_μm_thick_by_direct_absorption_percent": 7.0}, "ground_state": {"method": "r²SCAN+rVV10", "program": "dft", "energy_above_hull_meV_per_atom": 32, "magnetic_order": "none"}, "notes_on_the_results": {"notes": ["Every transition is moved up by 0.46 eV, which makes the least direct gap 2.30 eV, as in HSE06. That is also its band gap, to within 0.02 eV.", "The transition across r²SCAN+rVV10's least direct gap, at Γ, is weak: its Kane energy 2|p|²/m is 0.14 eV, as a mean over polarisations. That is summed over the 2 transitions within about 0.03 eV of the lowest. The first transition at that point whose mean Kane energy is 1 eV or more lies 0.79 eV higher.", "Direct absorption that is under 1 per μm, but can still matter in a thick piece, begins at the least direct gap of 2.30 eV.", "Some polarisation reaches 1 per μm at 2.81 eV, and at 3.08 eV all of them do, a spread of 0.27 eV. The first polarisation lies at 53° from c and the last at 30° from a, 87° apart.", "Up to 9 eV, the mean ε₂, smoothed by 0.1 eV, has a peak of 8.2 at 6.6 eV.", "The mean index rises by 0.1344 from 656 to 486 nm, for an Abbe number of 10.3, which doesn't count, since the crystal absorbs at or near those wavelengths.", "Sunlight (AM1.5G) offers 9.2 mA/cm² above the band gap of 2.28 eV, of which a film 500 nm thick on a mirror, with no reflection at its front, absorbs 3.9. With only the radiative loss of a perfect absorber with that gap, a film's efficiency would be 7.0%.", "Spin–orbit coupling, which is left out, narrows the least direct gap by 0.13 eV, and may move the onsets by as much."]}, "run_times": {"this_property": ["HSE06 single point with band energies (8 atoms, 45 k-points, bands at 9 k-points): 15 s on 16 vCPUs (AMD EPYC).", "r²SCAN+rVV10 single point with independent-particle optics, 2 runs (8 atoms, 54 k-points): 27 s (1 k-point for the optics, 39 empty bands) and 7.5 min (68 empty bands, k·p interpolation between the k-points) on 4 vCPUs.", "Together these used 36 vCPU-minutes."]}}